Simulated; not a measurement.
{"formula": "Sc2Zr5O13", "space_group": "R3", "property": "band gap under pressure", "method": {"name": "r²SCAN, from cells of slightly less and more volume with the shape and atoms relaxed, at 0 K", "program": "dft", "known_error": "In our tests of r²SCAN on nine mostly stiff crystals without moments, the gap's dE/d ln V was on average 1.0 eV from the measured one and its dE/dP 7 meV per GPa, though a soft crystal's error per GPa can be many times that."}, "notes": ["The remaining notes are on the crystal's structure and ground state.", "The gap in r²SCAN is typically 20 to 30% too narrow, by our tests."], "values": {"gap_slope_with_pressure_meV_per_GPa": 13.8, "gap_slope_with_log_volume_eV": -2.91, "least_direct_gap_slope_with_log_volume_eV": -3.41, "hydrostatic_bulk_modulus_GPa": 211}, "structure": {"cell": {"a": 9.57, "c": 17.37}, "sites": [["Sc", "3a", 0, 0, 0], ["Sc", "9b", 0.0394, 0.2648, 0.6652], ["Zr", "3a", 0, 0, 0.4978], ["Zr", "9b", 0.0356, 0.2266, 0.1703], ["Zr", "9b", 0.1041, 0.705, 0.9905], ["Zr", "9b", 0.1473, 0.7061, 0.4848], ["O", "3a", 0, 0, 0.1358], ["O", "3a", 0, 0, 0.8488], ["O", "9b", 0.0168, 0.8189, 0.4358], ["O", "9b", 0.0245, 0.1953, 0.2945], ["O", "9b", 0.0386, 0.2509, 0.791], ["O", "9b", 0.0728, 0.2387, 0.045], ["O", "9b", 0.1173, 0.7013, 0.8643], ["O", "9b", 0.1468, 0.4659, 0.2189], ["O", "9b", 0.1572, 0.6925, 0.3604], ["O", "9b", 0.1671, 0.7324, 0.6123]], "relaxed_in": "r²SCAN", "starting_structure": "a calculated one from the Materials Project"}, "ground_state": {"method": "r²SCAN", "program": "dft", "energy_above_hull_meV_per_atom": 38, "band_gap_eV": 4.31, "magnetic_order": "none"}, "notes_on_the_results": {"notes": ["With 2% less and more volume (steps of 0.02 in ln V), and the shape and atoms relaxed, the pressure changes by +4.41 and −4.02 GPa, which is a bulk modulus of 211 GPa. Each 1% of volume changes a by 0.33% and c by 0.33%.", "The r²SCAN gap changes by +59 meV when squeezed and by −58 meV when stretched, so dE/d ln V is −2.91 eV and dE/dP is 13.8 meV per GPa.", "The least direct gap changes by +69 meV when squeezed and by −67 meV when stretched, so its dE/d ln V is −3.41 eV and its dE/dP is 16.2 meV per GPa."]}, "run_times": {"this_property": ["r²SCAN relaxation in a fixed cell, 5 runs (40 atoms, 80 k-points): from 26 s (1 step) to 80 s (6 steps) on 16 vCPUs (AMD EPYC), summing to 4.0 min.", "r²SCAN single point with band energies, 3 runs (40 atoms, 3×3×3 k-mesh, bands at 33 k-points): 24 to 27 s each on 16 vCPUs (AMD EPYC), summing to 77 s.", "Together these used 84 vCPU-minutes."]}}